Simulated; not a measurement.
{"formula": "Ba2Nb2O7", "space_group": "Cmc2_1", "property": "point defect", "of": {"defect": "La on Ba's site", "site": ["Ba", "4a", 0, 0.2008, 0.4276]}, "method": {"name": "HSE06 supercell at one k-point, with the atoms held where r²SCAN left them after a search in PBEsol, and corrected for its size", "program": "VASP 6.6.1, with our DFT code for the band gap and the permittivities, and pydefect 0.10.1 for the correction"}, "notes": ["Charges from +1 to −1 were calculated, in a supercell of 88 atoms whose images lie 10.0 Å apart. There, at one mean-value k-point, away from Γ, VASP relaxed eleven defect structures with PBEsol, and then, with r²SCAN, the best at each charge that the defect held. A relaxation stops, often at its first step in the second functional, once it is predicted to gain under 4 meV more in the first or 8 meV in the second, and that gain is counted. One that runs out of steps may have up to 50 meV left. The size correction (after Kumagai and Oba) uses a static permittivity of 25 to 195 by axis. Of two sites it is on the one that is lowest at a charge of +1, by 0.45 eV in PBEsol. Its other charges were started only there, and on another site its levels may differ.", "Only the nearest neighbours are listed, so longer bonds may be left out.", "In such a compound of Nb, HSE06's gap may be too wide as well as too narrow, and the levels' depths err with it.", "The remaining notes are on the crystal's structure and ground state.", "In a wide-gap oxide of Ti, V, Nb, Ta, Mo or W, the gap in r²SCAN is typically 0 to 15% below the measured edge of absorption, by our tests."], "caution": "Some of these results are doubtful; see the notes after them.", "values": {"host_band_gap_eV": 4.26, "stable_charges": [1, 0], "further_charges_may_be_stable": true, "transition_levels": [{"charges": "+1/0", "above_valence_band_eV": null, "below_conduction_band_eV": null}]}, "structure": {"cell": {"a": 4.018, "b": 27.277, "c": 6.019}, "sites": [["Ba", "4a", 0, 0.0514, 0], ["Ba", "4a", 0, 0.2008, 0.4276], ["Nb", "4a", 0, 0.3364, 0.451], ["Nb", "4a", 0, 0.4389, 0.9934], ["O", "4a", 0, 0.0531, 0.5242], ["O", "4a", 0, 0.1527, 0.9833], ["O", "4a", 0, 0.2873, 0.6632], ["O", "4a", 0, 0.2968, 0.2116], ["O", "4a", 0, 0.3906, 0.7828], ["O", "4a", 0, 0.403, 0.2788], ["O", "4a", 0, 0.4941, 0.7899]], "relaxed_in": "r²SCAN", "starting_structure": "a guess, made by putting other elements into another crystal's structure, and relaxing or resizing it with learned potentials"}, "ground_state": {"method": "r²SCAN", "program": "our DFT code", "energy_above_hull_meV_per_atom": 10, "magnetic_order": "none"}, "notes_on_the_results": {"notes": ["VASP then ran HSE06 on two of the defect's structures and on the perfect cell, with the atoms held. Those are the states that were stable in r²SCAN or might become so, with any other spin that lay lowest in PBEsol but that neither of the two could hold, and the hybrid hasn't tested any other charge. The valence-band top is the perfect cell's highest level, moved by r²SCAN's step from its k-point to the true top, and the gap of 4.3 eV is HSE06's by our DFT code.", "As the Fermi level rises through the gap, the defect's charge goes from +1 to 0. (+1/0) isn't settled: at a charge of 0, the study in r²SCAN, with self-interaction taken out, traps its electron, and the hybrid binds it less than that study does, and by under 0.6 eV if at all, on a structure from that study. It isn't known whether the defect can turn negative.", "Counting from the valence-band top, the study from r²SCAN's energies, in the same gap, has (+1/0) at 3.88 eV. That study's energy at a charge of 0 isn't plain r²SCAN's, whose self-interaction tends to spread a carrier. The trapped electron's energy is taken from its orbital, as calculated in the same structure without that carrier. Not all of that study's levels are settled.", "At a charge of +1, it has 7 O at 2.37 to 2.94 Å, where Ba had 7 O at 2.58 to 2.98 Å, and lies 0.4 Å off the site.", "With self-interaction taken out, the study in r²SCAN traps an electron 0.38 eV from the conduction-band bottom, at a charge of 0. Methods can differ by half an eV or more on such a carrier, even on one structure.", "Where La has a partly filled d or f shell, its levels are less sure, since its structures and spins come from semilocal functionals, and a hybrid too can misplace such a shell. At a charge of −1 the extra electrons spread widely from each of the search's usual starting structures that settled in PBEsol, whose conduction band lies too low. A DX centre isn't ruled out.", "These further numbers aren't settled. A state at a charge of 0 isn't counted, since a carrier is bound less than in r²SCAN with its self-interaction taken out. If it is counted, then by HSE06's own states, at +1 and 0, (+1/0) lies 0.29 eV below the conduction-band bottom.", "No starting structure put a second electron into the first one's distortion, so a state with two may lie lower than any here, which would deepen its level or add one."], "on_the_method": {"known_error": "Twenty donors' levels were 0.13 eV from measured ones on average, but the eight deeper than 0.1 eV were 0.3 off and the worst 1.2."}}, "run_times": {"this_property": ["Our DFT code, r²SCAN single point (22 atoms, 40 k-points): 19 s on 4 vCPUs (AMD EPYC).", "Our DFT code, HSE06 single point (22 atoms, 36 k-points): 82 s on 16 vCPUs (AMD EPYC).", "Our DFT code, r²SCAN single point with band energies (22 atoms, 100 k-points, bands at 4 k-points): 35 s on 4 vCPUs (AMD EPYC).", "Our DFT code, r²SCAN DFPT Γ-point phonons, permittivity and Born charges with their ground state (22 atoms, 40 k-points, further k-points of its own for the field's response): 1.8 min on 16 vCPUs (AMD EPYC).", "Our DFT code, r²SCAN DFPT Γ-point phonons with their ground state (22 atoms, 120 k-points): 3.3 min on 16 vCPUs (AMD EPYC).", "pydefect, finite-size charge corrections, 17 runs: 2 to 6 s each on 4 vCPUs, summing to 64 s.", "Its runs, timed or not, include those on the perfect crystal, and the semilocal search for the defect's structures."]}}